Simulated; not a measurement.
{"formula": "MnCo", "space_group": "R-3m", "property": "Bader charges", "method": {"name": "r²SCAN, with Bader's analysis of the density", "program": "our DFT code", "known_error": "In our tests on over 100 crystals, our DFT code's and VASP's mean charges of an element differed by 0.01 e in the median, and by about 0.3 e at most, in perchlorates, where our DFT code's match a calculation with all the electrons."}, "notes": ["A Bader charge is not an oxidation state: in a salt it's usually smaller, and in an alloy it also counts how the atoms share the space.", "Our own script averages the atoms' charges, and gives any maximum of the density on a bond between two like atoms of a non-metal or metalloid to those atoms.", "Electrons between the atoms, as in an electride, count as an atom's unless the density has a maximum there.", "The remaining notes are on the crystal's structure and ground state.", "r²SCAN puts the magnetic metals Cr, Fe and Co too low in energy beside many of their compounds, so one that has been made can seem unstable, most of all where that element is among its competing phases.", "r²SCAN can give a metal moments that are too large, or that the real one lacks, and can choose the wrong order.", "r²SCAN's large moments on Mn made several metals' volumes over 5% too large in our tests."], "caution": "The crystal's structure or ground state is in some doubt; see the notes after the results.", "values": {"mean_charges_e": {"Mn": 0.18, "Co": -0.18}, "mean_basin_volumes_Å3": {"Mn": 12.6, "Co": 12.7}}, "structure": {"cell": {"a": 2.701, "c": 24.039}, "sites": [["Mn", "6c", 0, 0, 0.1225], ["Co", "6c", 0, 0, 0.3731]], "relaxed_in": "r²SCAN", "starting_structure": "a calculated one from the Alexandria database"}, "ground_state": {"method": "r²SCAN", "program": "our DFT code", "energy_above_hull_meV_per_atom": 267, "magnetic_order": "antiferromagnetic"}, "notes_on_the_results": {"notes": ["The remaining notes are on the crystal's structure and ground state.", "Another structure of this formula, one from the Materials Project in space group Pm-3m, lies 197 meV per atom below the crystal."]}, "run_times": {"this_property": ["Our DFT code, r²SCAN single point with Bader charges (8 atoms, 841 k-points, spin-polarised): 2.9 min on 4 vCPUs (Intel Xeon)."]}}